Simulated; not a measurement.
{"subject": "Diffusion of one Mo adatom at a B step (with a triangular microfacet) of Ru(0001)", "series": ["Adatoms at a B step (with a triangular microfacet) of Ru(0001), in which the adatom changes", "Mo adatoms at a B step (with a triangular microfacet) of metals' close-packed faces, in which the substrate's metal changes"], "substrate": "The cell has Ru₁₀₈ and one adatom, in 8.07 × 19.12 Å at 90°, and is 24.6 Å high. It was cut from the hcp crystal (a = 2.691 Å in PBEsol, and r²SCAN+rVV10's c/a of 1.577), with close-packed rows along x, and its lowest 54 atoms are held. The slab is the vicinal (1 0 -1 8) face, whose straight steps have no kinks and lie only four or five rows apart. The clean slab was relaxed in each semilocal method, also from one random shake, which found nothing lower by over 0.02 eV. No other reconstruction was tried, whatever the real face does.", "method": {"PBEsol": "Plane-wave PAW in the DFT code, with a cutoff of 420 eV (the middle of a smooth one), 4 × 2 k-points shifted off Γ, Gaussian smearing of 0.15 eV extrapolated to zero, and a dipole correction. Spin is collinear, with a free moment. Each site and saddle is converged to 0.03 eV/Å on DFT's own forces, and each saddle's DFT curvature along its path is negative or nearly zero, unless a doubt says otherwise. Forces had an SCF tolerance of 1e-6 eV an atom, which is looser than the default. Each energy had the default, and the program's search for lower electronic states. In a magnetic slab that search keeps the order of the slab's moments.", "r²SCAN+rVV10": "Converged in the same way at its own lattice constant (+0.2%), with a cutoff of 450 eV. Its points began at PBEsol's, and it had no search of its own for other sites or paths.", "RPBE": "Converged in the same way at its own lattice constant (+1.6%), with a cutoff of 420 eV. Its points began at PBEsol's, and it had no search of its own for other sites or paths.", "search": "The learned potential PET-MAD-S v1.6.0 and then PET-OMAD-S v1.0.0, corrected to this case's 44 PBEsol points, proposed the structures. From 17 unlike places it found 8 sites and traced 6 paths between sites, and 1 exchange with one surface atom, of which DFT followed the lowest if it came within about 0.6 eV of the hops. Every energy here is DFT's, but which sites a saddle joins, and the stability of each point in other directions, rest on that corrected potential.", "left_out": "The energies have no zero-point or thermal part, and no spin–orbit coupling. The cell is neutral, and the surface has no defects but those named."}, "known_errors": ["Against 5 measured barriers along steps, r²SCAN+rVV10's median error is 35% (0.27 eV), and against 10 measured Ehrlich–Schwoebel barriers it is 0.15 eV (120% of their mean size), with 0.68 eV the worst. PBEsol's are 39% and 136%, and RPBE's 30% and 98%. Always guessing the median measured value would err by 18% and 0.05 eV (44%), so both miss our marks. It was noticed afterwards that one measured descent probably counts from a trap at the step's brink. Counted so, r²SCAN+rVV10's median error falls to 0.10 eV (85%), which still misses. Real steps have kinks, at which descent can be easier. On flat faces, mostly of metals, r²SCAN+rVV10's barriers have a median error of 26% against 87 measurements, which misses our mark of 20%.", "Against 26 measured adsorption energies of metal atoms, nearly all on metals, r²SCAN+rVV10's median error is 26% (0.53 eV; always guessing the measured median gives 15%), and it binds too strongly in 21. That misses our mark of 10%.", "A harder search from other starts, begun on another potential, was made for 7 random cases of this sort (1 slower one had not ended, and may do worse). It changed none of 27 barriers by over 0.03 eV, and 1 more had a value in only one of the searches. Rearranged structures are only met by chance, and it met one over 0.1 eV below the usual search's lowest in none of those cases.", "In 4 random cases at steps, one more layer with a finer k-mesh and more vacuum changed barriers by a mean of 0.02 eV (4% of their mean size) and at most 0.05 eV, and adsorption energies by a mean of 0.01 eV (1% or less of their mean size) and at most 0.01 eV. It changed one case's Ehrlich–Schwoebel barriers by more, from +0.09 to -0.06 eV by a hop, and from -0.07 to -0.16 by exchange. Wider terraces weren't tried. "], "meanings": "An adsorption energy is from the clean slab and the free atom, and is negative where the atom binds. The terrace's hop runs along the step, between the first and second rows behind the edge's own. A barrier for descending counts from the lowest site at the brink, or from the terrace's if the brink has none. An Ehrlich–Schwoebel barrier is the descent's saddle less that of the terrace's hop. In an exchange the adatom takes the place of an atom of the edge, and pushes it out to the step's foot. Exchange on the terrace and along the foot isn't covered, though on some (100) faces it is the terrace's easier move.", "doubts": ["Some of these results are doubtful; see the notes after them."], "energies_eV": {"barrier for hopping on the terrace": {"PBEsol": 0.587, "r²SCAN+rVV10": 0.596, "RPBE": 0.542}, "barrier for hopping along the step's foot": {"PBEsol": 0.744, "r²SCAN+rVV10": 0.741, "RPBE": 0.689}, "barrier for descending by a hop": {"PBEsol": 0.999, "r²SCAN+rVV10": 0.895, "RPBE": 0.836}, "barrier for descending by exchange": {"PBEsol": 0.543, "r²SCAN+rVV10": 0.492, "RPBE": 0.475}, "adsorption energy at the step's foot": {"PBEsol": -6.605, "r²SCAN+rVV10": -5.469, "RPBE": -5.112}}, "agreement_between_methods": ["The barrier for hopping along the step's foot spans 0.055 eV among these 3 methods, or 8% of their mean size.", "The adsorption energy at the step's foot spans 1.493 eV among these 3 methods, or 26% of their mean size.", "Of descent by a hop and descent by exchange, descent by exchange is lower in PBEsol, r²SCAN+rVV10 and RPBE.", "They agree on the sign of each energy that more than one of them gives."], "rates_per_second": {"about": "At 25, 100, 250 and 400 °C, for crossing one copy of that saddle from the site that its barrier counts from, by transition-state theory with no tunnelling or recrossing. Every method takes PBEsol's prefactors, which treat the adatom alone, on a held slab, as a quantum harmonic oscillator. The prefactors haven't been checked against measurements, and an error of 0.1 eV in a barrier changes a rate 49-fold at 25 °C and 5.6-fold at 400 °C.", "hopping on the terrace": {"prefactor": "3.2e12, 3.2e12, 3.2e12, 3.2e12 (from vibrations of 3.4, 3.6 and 7.5 THz at the site, and 4.1 and 7.2 THz across the saddle)", "PBEsol": "3.8e2, 3.8e4, 7.0e6, 1.3e8", "r²SCAN+rVV10": "2.7e2, 2.8e4, 5.7e6, 1.1e8", "RPBE": "2.2e3, 1.5e5, 1.9e7, 2.8e8", "fastest_over_slowest": "8.2, 5.4, 3.3, 2.5"}, "hopping along the step's foot": {"prefactor": "2.2e12, 2.2e12, 2.2e12, 2.2e12 (from vibrations of 2.7, 3.7 and 6.4 THz at the site, and 5.1 and 5.8 THz across the saddle)", "PBEsol": "5.9e-1, 2.0e2, 1.5e5, 6.0e6", "r²SCAN+rVV10": "6.6e-1, 2.2e2, 1.6e5, 6.3e6", "RPBE": "5.0e0, 1.1e3, 5.1e5, 1.5e7", "fastest_over_slowest": "8.5, 5.5, 3.4, 2.6"}, "descending by a hop": {"prefactor": "2.9e12, 2.9e12, 2.9e12, 2.9e12 (from vibrations of 3.5, 3.5 and 7.4 THz at the site, and 4.5 and 6.9 THz across the saddle)", "PBEsol": "3.8e-5, 9.4e-2, 6.9e2, 9.7e4", "r²SCAN+rVV10": "2.2e-3, 2.4e0, 7.0e3, 5.8e5", "RPBE": "2.2e-2, 1.5e1, 2.6e4, 1.6e6", "fastest_over_slowest": "5.7e2, 1.6e2, 37, 17"}, "descending by exchange": {"prefactor": "3.2e12, 3.2e12, 3.2e12, 3.2e12 (assumed to be that for hopping on the terrace, so these rates may be tenfold off or more)", "PBEsol": "2.1e3, 1.5e5, 1.9e7, 2.7e8", "r²SCAN+rVV10": "1.5e4, 7.2e5, 5.8e7, 6.6e8", "RPBE": "3.0e4, 1.2e6, 8.4e7, 8.8e8", "fastest_over_slowest": "14, 8.3, 4.5, 3.2"}}, "sites_and_saddles_in_PBEsol": {"terrace site": {"nearest_neighbours_A": "2 Ru at 2.32, 1 Ru at 2.36", "distance_beyond_the_edge's_row_A": -3.79, "height_over_the_edge's_row_A": 1.75, "most_displaced_atom_of_the_slab": "Ru, by 0.14 Å", "adatom's_Bader_charge_e": 0.47, "adatom's_Hirshfeld_moment_muB": 0.0, "change_in_the_work_function_eV": -0.4, "atoms_around_the_adatom_A": "Mo 0.00 0.00 0.00; Ru -1.43 -0.44 -1.78; Ru 1.43 -0.44 -1.78; Ru 0.00 2.01 -1.24; Ru 0.00 -2.66 -2.35; Ru 2.71 1.93 -1.33; Ru -2.71 1.93 -1.33; Ru 0.00 0.85 -3.69"}, "saddle on the terrace": {"energy_over_the_terrace_site_eV": 0.587, "nearest_neighbours_A": "1 Ru at 2.25, 1 Ru at 2.28, 1 Ru at 2.54", "distance_beyond_the_edge's_row_A": -3.19, "height_over_the_edge's_row_A": 1.74, "most_displaced_atom_of_the_slab": "Ru, by 0.17 Å", "adatom's_Bader_charge_e": 0.46, "adatom's_Hirshfeld_moment_muB": 0.0, "change_in_the_work_function_eV": -0.39, "adatom's_rough_share_of_the_motion_along_the_path": 0.91, "atoms_around_the_adatom_A": "Mo 0.00 0.00 0.00; Ru -0.40 -1.09 -1.93; Ru 1.10 1.45 -1.36; Ru -1.68 1.35 -1.34; Ru 2.37 -0.97 -1.93; Ru -0.31 3.55 -0.98; Ru -3.05 -0.97 -1.96; Ru 1.01 0.28 -3.79; Ru -0.31 2.53 -3.28; Ru -1.66 0.27 -3.80"}, "site at the brink": {"energy_over_the_terrace_site_eV": 0.207, "nearest_neighbours_A": "1 Ru at 2.30, 2 Ru at 2.34", "distance_beyond_the_edge's_row_A": -1.4, "height_over_the_edge's_row_A": 1.72, "most_displaced_atom_of_the_slab": "Ru, by 0.14 Å", "adatom's_Bader_charge_e": 0.46, "adatom's_Hirshfeld_moment_muB": 0.0, "change_in_the_work_function_eV": -0.39, "atoms_around_the_adatom_A": "Mo 0.00 0.00 0.00; Ru 0.00 1.88 -1.33; Ru 1.43 -0.51 -1.78; Ru -1.44 -0.51 -1.78; Ru 2.72 1.74 -1.34; Ru -2.72 1.74 -1.34; Ru 0.00 -2.72 -2.33; Ru 0.00 0.79 -3.66"}, "saddle of the descent by a hop": {"energy_over_the_terrace_site_eV": 1.205, "nearest_neighbours_A": "2 Ru at 2.21", "distance_beyond_the_edge's_row_A": 0.77, "height_over_the_edge's_row_A": 1.55, "most_displaced_atom_of_the_slab": "Ru, by 0.11 Å", "adatom's_Bader_charge_e": 0.41, "adatom's_Hirshfeld_moment_muB": 0.57, "cell's_moment_muB": 0.47, "change_in_the_work_function_eV": -0.41, "adatom's_rough_share_of_the_motion_along_the_path": 0.86, "atoms_around_the_adatom_A": "Mo 0.00 0.00 0.00; Ru -1.44 -0.42 -1.62; Ru 1.44 -0.42 -1.62; Ru 0.00 -2.60 -2.12; Ru 0.00 0.95 -3.41; Ru -2.72 -2.63 -2.16; Ru 2.72 -2.63 -2.16; Ru -4.04 -0.43 -1.69"}, "saddle of the descent by exchange": {"energy_over_the_terrace_site_eV": 0.749, "nearest_neighbours_A": "1 Ru at 2.21, 1 Ru at 2.37, 1 Ru at 2.39", "distance_beyond_the_edge's_row_A": -0.73, "height_over_the_edge's_row_A": 1.2, "most_displaced_atom_of_the_slab": "Ru, by 1.18 Å, with its neighbours 1 Mo at 2.21, 1 Ru at 2.50, 1 Ru at 2.56 Å", "adatom's_Bader_charge_e": 0.54, "adatom's_Hirshfeld_moment_muB": 0.0, "change_in_the_work_function_eV": -0.32, "adatom's_rough_share_of_the_motion_along_the_path": 0.37, "atoms_around_the_adatom_A": "Mo 0.00 0.00 0.00; Ru 0.12 2.10 -0.66; Ru -1.39 -1.24 -1.47; Ru 1.44 -1.23 -1.47; Ru -2.68 1.01 -0.98; Ru 2.74 1.03 -0.99; Ru 0.03 0.04 -3.29; Ru -1.30 2.34 -2.77; Ru 1.38 2.34 -2.81; Ru 0.03 -3.49 -2.00"}, "site at the step's foot": {"nearest_neighbours_A": "3 Ru at 2.43, 2 Ru at 2.69", "distance_beyond_the_edge's_row_A": 2.38, "height_over_the_edge's_row_A": -0.18, "most_displaced_atom_of_the_slab": "Ru, by 0.11 Å", "adatom's_Bader_charge_e": 0.51, "adatom's_Hirshfeld_moment_muB": 0.0, "change_in_the_work_function_eV": -0.15, "atoms_around_the_adatom_A": "Mo 0.00 0.00 0.00; Ru -1.39 1.23 -1.57; Ru 1.39 1.23 -1.57; Ru 0.00 -1.08 -2.18; Ru -1.34 -2.30 -0.32; Ru 1.35 -2.30 -0.32; Ru -2.71 -1.01 -2.09; Ru 2.71 -1.01 -2.09; Ru 0.00 3.55 -1.15; Ru 0.00 0.96 -3.85"}, "saddle along the step's foot": {"energy_over_the_terrace_site_eV": 0.028, "nearest_neighbours_A": "2 Ru at 2.31, 2 Ru at 2.67", "distance_beyond_the_edge's_row_A": 2.2, "height_over_the_edge's_row_A": -0.03, "most_displaced_atom_of_the_slab": "Ru, by 0.14 Å", "adatom's_Bader_charge_e": 0.53, "adatom's_Hirshfeld_moment_muB": 0.0, "change_in_the_work_function_eV": -0.2, "adatom's_rough_share_of_the_motion_along_the_path": 0.95, "atoms_around_the_adatom_A": "Mo 0.00 0.00 0.00; Ru 0.00 -2.27 -0.40; Ru 0.00 1.50 -1.76; Ru 1.35 -0.82 -2.16; Ru -1.35 -0.82 -2.16; Ru -2.70 -2.16 -0.41; Ru 2.70 -2.16 -0.41; Ru -2.69 1.44 -1.74; Ru 2.69 1.44 -1.74; Ru 0.00 -3.14 -2.76; Ru -1.34 3.76 -1.28; Ru 1.34 3.76 -1.28"}}, "clean_surface": {"work_function_eV": {"PBEsol": 4.85, "r²SCAN+rVV10": 4.81, "RPBE": 4.54}, "largest_Hirshfeld_moment_of_an_atom_muB": {"PBEsol": 0.0, "r²SCAN+rVV10": 0.88, "RPBE": 0.0}}, "free_atom": {"moment_muB": {"PBEsol": 6.0, "r²SCAN+rVV10": 6.0, "RPBE": 6.0}}, "notes_on_the_results": {"doubts": ["For the terrace site, the program warned in r²SCAN+rVV10 that it couldn't confirm the electronic state as the lowest.", "The clean slab is magnetic in r²SCAN+rVV10 (up to 0.88 μB on an atom), but not in PBEsol and RPBE. That magnetism may be an error of the functional, which its values then carry."]}, "run_times": ["r²SCAN+rVV10 relaxation of a bulk metal in the DFT code (2 atoms): 12 s on 8 vCPUs (AMD EPYC).", "r²SCAN+rVV10 relaxation of a clean slab (108 atoms): 201 s on one H100.", "PBEsol relaxation of a bulk metal in the DFT code (2 atoms): 8 s on 8 vCPUs (AMD EPYC).", "PBEsol relaxation of a clean slab, 2 runs (108 atoms): 13 to 35 s each on one H100.", "search for sites and paths on the learned potential PET-MAD-S v1.6.0 (109 atoms): 355 s on 8 vCPUs (Intel Xeon).", "PBEsol single points that steer the search in the DFT code, 6 runs (109 atoms): 20 to 32 s each on one H100.", "search for sites and paths on the learned potential PET-OMAD-S v1.0.0, corrected to the DFT points so far, 6 runs (109 atoms): 150 to 325 s each on 8 vCPUs (AMD EPYC, Intel Xeon).", "PBEsol points that settle a minimum, and its search for lower states, in the DFT code, 4 runs (109 atoms): 41 to 57 s each on one H100.", "PBEsol points that settle a saddle, and its search for lower states, in the DFT code, 5 runs (109 atoms): 55 to 119 s each on one H100.", "PBEsol single point of a clean slab, with the search for lower states, in the DFT code (108 atoms): 27 s on one H100.", "PBEsol states of a free atom in the DFT code (1 atoms): 10 s on 8 vCPUs (AMD EPYC).", "PBEsol single points for the adatom's vibrations in the DFT code, 6 runs (109 atoms): 26 to 51 s each on one H100.", "r²SCAN+rVV10 single point of a clean slab, with the search for lower states, in the DFT code (108 atoms): 150 s on one H100.", "r²SCAN+rVV10 states of a free atom in the DFT code (1 atoms): 25 s on 8 vCPUs (AMD EPYC).", "r²SCAN+rVV10 points that settle a minimum, and its search for lower states, in the DFT code, 3 runs (109 atoms): 252 to 388 s each on one H100.", "r²SCAN+rVV10 points that settle a saddle, and its search for lower states, in the DFT code, 4 runs (109 atoms): 330 to 511 s each on one H100.", "RPBE relaxation of a bulk metal in the DFT code (2 atoms): 8 s on 8 vCPUs (AMD EPYC).", "RPBE relaxation of a clean slab, 2 runs (108 atoms): 15 to 30 s each on one H100.", "RPBE single point of a clean slab, with the search for lower states, in the DFT code (108 atoms): 28 s on one H100.", "RPBE states of a free atom in the DFT code (1 atoms): 9 s on 8 vCPUs (AMD EPYC).", "RPBE points that settle a minimum, and its search for lower states, in the DFT code, 3 runs (109 atoms): 41 to 63 s each on one H100.", "RPBE points that settle a saddle, and its search for lower states, in the DFT code, 4 runs (109 atoms): 60 to 215 s each on one H100."]}